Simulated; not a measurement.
{"formula": "CoNiCuGe", "space_group": "F-43m", "property": "plasma frequency and Fermi velocity", "method": {"name": "r²SCAN", "program": "The DFT code and BoltzTraP2 26.3.1", "known_error": "In our tests on 28 metals, its plasma frequencies missed the measured ones by 13% in the median and were mostly too high, most of all in the magnets Fe and FeSn, at 1.7 and 2.6 times the measured."}, "notes": ["BoltzTraP2 interpolated the bands from 205 irreducible k-points. The sums over the Fermi surface are at 300 K, without spin–orbit coupling, averaged over magnetic domains. The plasma frequency is Drude's, unscreened. All electrons are taken to have one mean free path λ, which isn't calculated. Correlations that make electrons heavier are left out.", "These are the figures of the magnetic order that is given, and can change much with that order.", "The remaining notes are on the crystal's structure and ground state.", "r²SCAN puts the magnetic metals Cr, Fe and Co too low in energy beside many of their compounds, so one that has been made can seem unstable, most of all where that element is among its competing phases.", "r²SCAN can give a metal moments that are too large, or that the real one lacks, and can choose the wrong order."], "structure": {"cell": {"a": 5.679}, "sites": [["Co", "4a", 0, 0, 0], ["Ni", "4b", 0.5, 0.5, 0.5], ["Cu", "4c", 0.25, 0.25, 0.25], ["Ge", "4d", 0.75, 0.75, 0.75]], "relaxed_in": "r²SCAN", "starting_structure": "a calculated one from the Open Quantum Materials Database"}, "values": {"plasma_frequency_eV": 4.89, "rms_fermi_velocity_1e5_m_per_s": 5.78, "resistivity_times_mean_free_path_1e-16_ohm_m2": 12.1}, "ground_state": {"method": "r²SCAN", "program": "dft", "energy_above_hull_meV_per_atom": 50, "magnetic_order": "antiferromagnetic"}, "notes_on_the_results": {"notes": ["On their own k-mesh, these sums have 0.31 states per eV and atom at the Fermi level."]}, "run_times": {"this_property": ["r²SCAN single point with band energies, 3 runs (8 atoms, 864 k-points, spin-polarised): from 18 s (bands at 90 k-points) to 45 s (bands at 320 k-points) on 16 vCPUs, summing to 1.7 min.", "BoltzTraP2, band interpolation and Boltzmann transport, 2 runs (8 atoms, 10 bands): 11 s (90 irreducible k-points) and 12 s (205 irreducible k-points) on 4 vCPUs (AMD EPYC).", "Together these used 29 vCPU-minutes."]}}